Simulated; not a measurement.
{"formula": "GaBF4", "space_group": "I-42m", "property": "spin–orbit splittings at the band edges", "method": {"name": "r²SCAN with spin–orbit coupling", "program": "dft", "known_error": "In our tests on 11 semiconductors with no atom heavier than tellurium, r²SCAN's split-off energies were typically 5% under the measured ones (in Carrier and Wei, arXiv:cond-mat/0403409), while its gaps are usually too narrow, and its spin splittings have had only one test against measurement (Sakano et al., arXiv:1205.3005)."}, "notes": ["The bands, and so the gap, were made self-consistent with spin–orbit coupling, with no atom moved.", "Coordinates of k are in the reciprocal axes of the conventional cell.", "The remaining notes are on the crystal's structure and ground state.", "The gap of a halide in r²SCAN is typically 25 to 35% too narrow, by our tests."], "caution": "The crystal's structure or ground state is in some doubt; see the notes after the results.", "values": {"r²SCAN_gap_without_the_coupling_eV": 5.27, "r²SCAN_gap_with_the_coupling_eV": 5.26, "valence_top_at": "near k = (0.2, 0, 1)", "conduction_bottom_at": "zone-boundary point k = (0.5, 0, 0.5)", "valence_spin_splitting_meV": 3, "conduction_spin_splitting_meV": 0, "conduction_spin_splitting_coefficient_α_eV_Å": "under 0.05"}, "structure": {"cell": {"a": 5.218, "c": 6.757}, "sites": [["Ga", "2a", 0, 0, 0], ["B", "2b", 0, 0, 0.5], ["F", "8i", 0.1544, 0.1544, 0.3787]], "relaxed_in": "r²SCAN", "starting_structure": "a calculated one, made by putting other elements into a structure from the Materials Project or the Crystallography Open Database and relaxing it with the learned potential PET-OMat"}, "ground_state": {"method": "r²SCAN", "program": "dft", "energy_above_hull_meV_per_atom": 29, "magnetic_order": "none"}, "notes_on_the_results": {"notes": ["Without the coupling, neither edge is a threefold level that lies clear of the other bands, so no split-off energy is given.", "Spins at the valence edge: the band's two branches lie 3.4 meV apart. The edge is a valley away from the k-points at which time reversal makes them meet, so it has no linear coefficient.", "Spins at the conduction edge: the band's two branches lie within 1 meV of each other. Near the zone-boundary point k = (0.5, 0, 0.5) they have no splitting that is linear in k, or one with a coefficient under 0.05 eV Å. The fit gives about 0.037, which is too small to be resolved here.", "The remaining notes are on the crystal's structure and ground state.", "Another structure of this formula, one built by analogy with a form of InBF₄, in space group Pnma, lies 18 meV per atom below the crystal."]}, "run_times": {"this_property": ["r²SCAN+SOC single point with band energies (6 atoms, 5×5×5 k-mesh, with a search for the band edges over many further k-points): 8 s on 16 vCPUs (AMD EPYC)."]}}